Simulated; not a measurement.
{"formula": "FeRh2Ir9", "space_group": "P4/mmm", "property": "plasma frequency and Fermi velocity", "method": {"name": "r²SCAN", "program": "The DFT code and BoltzTraP2 26.3.1", "known_error": "In our tests on 28 metals, its plasma frequencies missed the measured ones by 13% in the median and were mostly too high, most of all in the magnets Fe and FeSn, at 1.7 and 2.6 times the measured."}, "notes": ["The sums over the Fermi surface are at 300 K, without spin–orbit coupling. The plasma frequency is Drude's, unscreened. All electrons are taken to have one mean free path λ, which isn't calculated. Correlations that make electrons heavier are left out.", "These are the figures of the magnetic order that is given, and can change much with that order.", "The remaining notes are on the crystal's structure and ground state.", "r²SCAN puts the magnetic metals Cr, Fe and Co too low in energy beside many of their compounds, so one that has been made can seem unstable, most of all where that element is among its competing phases.", "r²SCAN can give a metal moments that are too large, or that the real one lacks, and can choose the wrong order."], "caution": "Some of these results are doubtful; see the notes after them.", "structure": {"cell": {"a": 3.824, "c": 11.469}, "sites": [["Fe", "1a", 0, 0, 0], ["Rh", "2g", 0, 0, 0.3337], ["Ir", "1c", 0.5, 0.5, 0], ["Ir", "2e", 0, 0.5, 0.5], ["Ir", "2h", 0.5, 0.5, 0.3326], ["Ir", "4i", 0, 0.5, 0.165]], "relaxed_in": "r²SCAN", "starting_structure": "a calculated one from the Alexandria database"}, "values": {"plasma_frequency_eV": 4.96, "rms_fermi_velocity_1e5_m_per_s": 3.87, "resistivity_times_mean_free_path_1e-16_ohm_m2": 8.61, "lowest_plasma_frequency_eV": 4.23, "highest_plasma_frequency_eV": 5.28, "resistivity_times_mean_free_path_along_best_axis_1e-16_ohm_m2": 7.79, "resistivity_times_mean_free_path_along_worst_axis_1e-16_ohm_m2": 10.9}, "ground_state": {"method": "r²SCAN", "program": "dft", "energy_above_hull_meV_per_atom": 22, "magnetic_order": "antiferromagnetic"}, "notes_on_the_results": {"notes": ["The plasma frequency is 5.28 eV in the ab plane and 4.23 along c, with a root mean square of 4.96. On their own k-mesh, these sums have 0.88 states per eV and atom at the Fermi level.", "The resistivity times λ is 7.79 × 10⁻¹⁶ Ω m² in the ab plane and 10.9 along c, with a harmonic mean of 8.61.", "A check of the slopes at some points suggests that the interpolation makes the plasma frequency about 5% too low."]}, "run_times": {"this_property": ["r²SCAN single point with band energies, 90 runs (24 atoms, 270 k-points, spin-polarised): from 33 s (bands at 50 k-points) to 5.6 min (bands at 253 k-points) on 16 vCPUs, summing to 4.7 h.", "BoltzTraP2, band interpolation and Boltzmann transport, 5 runs (24 atoms, 38 bands): from 6 s (50 irreducible k-points) to 26 s (1,890 irreducible k-points) on 4 vCPUs (Intel Xeon), summing to 54 s.", "BoltzTraP2, band interpolation and Boltzmann transport, 2 runs (24 atoms, 38 bands): 1.8 min (5,112 irreducible k-points) and 9.0 min (10,592 irreducible k-points) on 32 vCPUs (AMD EPYC).", "Together these used 81 vCPU-hours."]}}